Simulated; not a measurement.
{"formula": "RaPb3F8", "space_group": "I4/mmm", "property": "refractive index and optical absorption", "method": {"name": "r²SCAN by independent particles, moved to HSE06's gap, without excitons, local fields, phonons or spin–orbit coupling", "program": "dft", "known_error": "In our tests on 54 crystals with direct gaps over 1.2 eV, it missed the refractive index measured below the gap by 3% on average, while Abbe numbers were about a quarter too high, and absorption near the edge was often only half the measured."}, "notes": ["If p, d or f levels of Pb form a band edge, spin–orbit coupling mixes them, which can brighten a weak or forbidden transition, though not one that parity forbids.", "The onsets share the error of HSE06's gap. In our tests on ten halides of Tl or Pb, HSE06 without spin–orbit coupling missed the measured gap by 0.3 eV on average, either way.", "In our tests on five halides of Tl or Pb, HSE06's gap with the coupling was 0.4 to 1.0 eV narrower than the measured one.", "Coordinates of k are in the reciprocal axes of the conventional cell.", "The remaining notes are on the crystal's structure and ground state.", "Nearly all the compounds of Ra from which the hull is built are copies of like elements' compounds, so a missing competing phase is likelier than usual.", "Without spin–orbit coupling, the gap in r²SCAN of a halide of Tl or Pb is typically about 10% too narrow.", "With spin–orbit coupling a gap in r²SCAN is usually too narrow, so it needn't be nearer the real one than the gap without."], "caution": "Some of these results are doubtful; see the notes after them.", "structure": {"cell": {"a": 6.042, "c": 12.045}, "sites": [["Ra", "2a", 0, 0, 0], ["Pb", "2b", 0, 0, 0.5], ["Pb", "4d", 0, 0.5, 0.25], ["F", "16m", 0.2398, 0.2398, 0.3704]], "relaxed_in": "r²SCAN", "starting_structure": "a guess, made by putting other elements into another crystal's structure, with its cell estimated from like compounds, by learned potentials and a fit to DFT's volumes"}, "values": {"refractive_index_at_long_wavelengths": 1.73, "electronic_permittivity": 3.0, "refractive_index_at_589_nm": 1.76, "birefringence_at_long_wavelengths": 0.0, "birefringence_at_589_nm": 0.0, "abbe_number": 40, "onset_of_direct_absorption_at_1_per_μm_eV": 5.97, "onset_above_band_gap_eV": 0.26, "onset_of_direct_absorption_at_10_per_μm_eV": 6.18, "direct_absorption_at_589_nm_per_μm": 0, "efficiency_of_an_ideal_solar_cell_0.5_μm_thick_by_direct_absorption_percent": 0.0}, "ground_state": {"method": "r²SCAN", "program": "dft", "energy_above_hull_meV_per_atom": 12, "magnetic_order": "none"}, "notes_on_the_results": {"notes": ["Every transition is moved up by 0.87 eV, which makes the least direct gap 5.86 eV, as in HSE06. The band gap in HSE06 is 5.72 eV, and without phonons nothing is absorbed between the two.", "The transition across r²SCAN's least direct gap, at the zone-boundary point k = (0, 0, 1), is forbidden or nearly so: its Kane energy 2|p|²/m is under 0.01 eV. The first transition at that point whose mean Kane energy is 1 eV or more lies 0.71 eV higher.", "The polarisations' onsets lie close together: their spread, from where one reaches 1 per μm to where all do, is 0.03 eV.", "Up to 13 eV, the mean ε₂, smoothed by 0.1 eV, has peaks of 4.4 at 6.9 eV, 4.6 at 9.0 eV and 2.2 at 11.0 eV.", "Spin–orbit coupling, which is left out, narrows the least direct gap by 0.38 eV, and may move the onsets by as much."]}, "run_times": {"this_property": ["HSE06 single point with band energies (12 atoms, 3×3×3 k-mesh, bands at 6 k-points): 18 s on 16 vCPUs (Intel Xeon).", "r²SCAN single point with independent-particle optics, 2 runs (12 atoms, 75 k-points): 19 s (1 k-point for the optics, 32 empty bands) and 2.3 min (49 empty bands, k·p interpolation between the k-points) on 4 vCPUs (Intel Xeon).", "Together these used 15 vCPU-minutes."]}}